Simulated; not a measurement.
{"formula": "Co8RhS8", "space_group": "Fm-3m", "property": "magnetic ordering temperature, exchange couplings and magnons", "method": {"name": "r²SCAN linear response, with a classical Monte Carlo", "program": "The DFT code and UppASD 6.0.2"}, "notes": ["The spins are turned slightly, with all the electrons free to relax, and the energy is mapped on E = −Σ J e·e over pairs of unit vectors, so a positive J favours parallel spins.", "The model leaves out anisotropy, which can hold a collinear order against a small gain.", "The Curie–Weiss temperature is much rougher than an ordering temperature, and can have the wrong sign where couplings compete.", "A coupling's neighbours are the number of such pairs that an atom of its first site has, on average.", "The remaining notes are on the crystal's structure and ground state.", "r²SCAN puts the magnetic metals Cr, Fe and Co too low in energy beside many of their compounds, so this crystal's energy above the hull may be too high."], "caution": "Some of these results are doubtful; see the notes after them.", "structure": {"cell": {"a": 9.83}, "sites": [["Co", "32f", 0.374, 0.374, 0.374], ["Rh", "4a", 0, 0, 0], ["S", "8c", 0.25, 0.25, 0.25], ["S", "24e", 0.2438, 0, 0]], "relaxed_in": "r²SCAN", "starting_structure": "a calculated one from the Materials Project"}, "values": {"neel_temperature_K": null, "mean_field_temperature_K": null, "curie_weiss_temperature_K": -366, "model_keeps_the_order": false, "magnon_bandwidth_meV": null, "mean_spins_with_what_they_induce_μB": {"Co": 0.37}, "chief_couplings": [{"pair": "Co–Co", "distance_Å": 2.48, "neighbours": 2, "spins": "parallel", "J_meV": -3.3}, {"pair": "Co–Co", "distance_Å": 2.48, "neighbours": 1, "spins": "opposed", "J_meV": -2.3}, {"pair": "Co–Co", "distance_Å": 3.45, "neighbours": 3, "spins": "67% opposed", "J_meV": -10.5}, {"pair": "Co–Co", "distance_Å": 3.5, "neighbours": 3, "spins": "67% opposed", "J_meV": -5.4}, {"pair": "Co–Co", "distance_Å": 4.24, "neighbours": 3, "spins": "opposed", "J_meV": -3.5}, {"pair": "Co–Co", "distance_Å": 4.29, "neighbours": 1, "spins": "opposed", "J_meV": -6.3}, {"pair": "Co–Co", "distance_Å": 5.49, "neighbours": 12, "spins": "33% opposed", "J_meV": -0.7}, {"pair": "Co–Co", "distance_Å": 7.35, "neighbours": 2, "spins": "parallel", "J_meV": -0.9}, {"pair": "Co–Co", "distance_Å": 7.35, "neighbours": 1, "spins": "opposed", "J_meV": -0.3}]}, "ground_state": {"method": "r²SCAN", "program": "dft", "energy_above_hull_meV_per_atom": 12, "magnetic_order": "antiferromagnetic", "kind_of_order_is_decided_in_this_method": false}, "notes_on_the_results": {"notes": ["The state that began with all its spins parallel has lost its moments, and lies 2.2 meV per spin above this order in r²SCAN, which is far less than parallel spins do in the model. So its spins don't follow the model, and none of these values can be relied on.", "In this calculation it is a metal.", "All of one atom's couplings add up to: Co +17.7 meV. In such a sum each counts as positive where it favours this order. The model fades them out between 12 and 24 Å, and each sum is of the faded ones, though the chief couplings are given whole. Couplings that aren't listed change these sums markedly. Pairs that the crystal's symmetry relates have different couplings in this order, which no Heisenberg model on a rigid lattice would give. The couplings are therefore averaged, and then add up to: Co +22.9 meV. In the model, parallel spins lie 59 meV per spin above this order, with the structure held.", "Cooled in UppASD, the model ends in a spiral or canted state, 2.0 meV per spin below this order. That gain is 15.1% of the cooled state's energy. In that state the Co–Co pairs at 3.45 Å that are opposed in this order have a mean cosine of −0.32, and the Co–Co pairs at 3.45 Å that are parallel in this order have a mean cosine of −0.36. That is for the averaged couplings. With those that were calculated, a small turn lowers this order's energy markedly, so a canted state or another order may lie lower.", "In a classical Monte Carlo (UppASD) the cooled state orders at 36 K, against 104 K in mean field. Since that state isn't the collinear order that was calculated, neither of its temperatures is given as a value. Couplings from small turns may not hold so far from the calculated order, so they suggest only that turning some spins would lower it. Moments this small change their size as they turn, which the model leaves out, so the temperatures may be wrong by a factor of two or more.", "The response is on a k-mesh of 343 points, with a smearing of 0.1 eV.", "A metal's distant couplings converge slowly. In our test on 142 metals of up to 16 atoms, by the force theorem, a k-mesh 1.5 times as fine, with the couplings faded out by 36 Å, changed the mean-field temperature by a median 1%. It changed those stiffnesses and magnon speeds that we would give as values by a median 3%, and one in ten by over 14%, and it reversed the order's stability against small turns in 9 of the metals.", "The remaining notes are on the crystal's structure and ground state.", "The magnetic order is undecided, since the lowest states are too close to rank with confidence. DFT often gives a metal weak moments that the real one lacks, so this one's may not be real."]}, "run_times": {"this_property": ["r²SCAN single point (17 atoms, 75 k-points, spin-polarised, light settings): 34 s on 4 vCPUs (AMD EPYC).", "r²SCAN single point with exchange couplings (17 atoms, 7×7×7 k-mesh, spin-polarised): 29 min on 16 vCPUs (Intel Xeon).", "UppASD, classical Heisenberg Monte Carlo temperature scan with the model's ground state (8 spins and 7,748 couplings per cell, supercells of some thousands of spins): 15 min on 4 vCPUs (Intel Xeon).", "Together these used 8.7 vCPU-hours."]}}